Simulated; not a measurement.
{"formula": "Sr8Ga3N8", "space_group": "C2/m", "property": "magnetic ground state among collinear orders", "method": {"name": "r²SCAN", "program": "dft", "known_error": "On metals with no moment on V to Ni or in an f shell in our tests, it told rightly whether a magnet has a net moment or is an antiferromagnet in 4 of 7, gave moments to 7 of 18 that have no magnetic order, and made weak magnets' moments several times too large. Its competing phases and elements may have used any of our builds. Put on one zero, their energies agreed within 0.13 meV per atom in nine of ten, but about one magnetic run in fifty ended in another state."}, "notes": ["The moments are spins alone, and a site's is that within a sphere whose radius is about 0.4 of its atom's shortest bond.", "A label such as N1 counts that element's sites, in the structure's order.", "The polarisation is averaged over about 0.1 eV.", "r²SCAN can give a metal moments that are too large, or that the real one lacks, and can choose the wrong order."], "caution": "Some of these results are doubtful; see the notes after them.", "values": {"magnetic_order": "ferromagnetic", "kind_of_order_is_decided_in_this_method": false, "net_moment_μB_per_formula_unit": 0.78, "magnetisation_T": 0.025, "site_moments_μB": {"N1": 0.07}, "spin_polarisation_at_fermi_level_percent": 49, "list_of_orders": [{"order": "parallel spins", "energy_meV_per_magnetic_atom": 0}, {"order": "no moments", "energy_meV_per_magnetic_atom": 41}]}, "structure": {"cell": {"a": 18.931, "b": 5.345, "c": 7.645, "beta": 106.79}, "sites": [["Sr", "4i", 0.097, 0, 0.4504], ["Sr", "4i", 0.1748, 0, 0.9849], ["Sr", "4i", 0.3045, 0, 0.6876], ["Sr", "4i", 0.4646, 0, 0.2459], ["Ga", "2a", 0, 0, 0], ["Ga", "4i", 0.3108, 0, 0.2975], ["N", "4i", 0.027, 0, 0.7921], ["N", "4i", 0.2146, 0, 0.3347], ["N", "4i", 0.3205, 0, 0.0586], ["N", "4i", 0.3976, 0, 0.5015]], "relaxed_in": "r²SCAN", "starting_structure": "a calculated one from the Alexandria database"}, "ground_state": {"method": "r²SCAN", "program": "dft", "energy_above_hull_meV_per_atom": 40}, "notes_on_the_results": {"notes": ["By their coarse meshes of k-points, the list's energies can be several meV off.", "The magnetic order is undecided, since no order with opposed spins was tried. The values are for parallel spins.", "This is the lowest state found from two collinear starts. The list's distances and energies, per magnetic atom, are from rougher runs with fewer k-points, on the structure relaxed from parallel spins. With the two compared states relaxed and with the full k-points, the best other state lies 38 meV per magnetic atom higher. Most of the moment lies outside the spheres of the atoms that count as magnetic, so these energies aren't couplings between those atoms' spins. The atoms that count as magnetic here are 1/4 of the N.", "It isn't a half-metal: the majority spin has a gap of 0.14 eV, but the Fermi level lies 0.08 eV below it."]}}